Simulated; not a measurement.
{"formula": "C6H4BO2Br", "space_group": "C2/c", "property": "refractive index and optical absorption", "method": {"name": "r²SCAN+rVV10 by independent particles, moved to HSE06's gap, without excitons, local fields, phonons or spin–orbit coupling", "program": "dft", "known_error": "In our tests on three crystals of molecules or rare-gas atoms the refractive index was 6 to 9% too high, partly because their relaxed cells are denser than the measured ones."}, "notes": ["Local fields, which are strong in a molecule or a molecular ion, would lower the index most along its bonds, and can halve the birefringence, though they hardly changed a carbonate's.", "The onsets rest on HSE06's gap, which is too narrow in such crystals, and leave out excitons, which lower a real edge and so take back much of that error, or reverse it. In our two tests, that gap lay 0.3 and 0.4 eV above the measured edge of absorption.", "The remaining notes are on the crystal's structure and ground state.", "In a crystal of molecules, the gap in r²SCAN+rVV10 was typically 35 to 45% narrower than by G₀W₀ in our tests."], "values": {"refractive_index_at_long_wavelengths": 1.78, "electronic_permittivity": 3.17, "refractive_index_at_589_nm": 1.82, "refractive_index_at_589_nm_by_polarisation": {"nearly perpendicular to the ab plane": 1.55, "at 6° from a": 1.86, "along b": 2.02}, "birefringence_at_long_wavelengths": 0.421, "birefringence_at_589_nm": 0.468, "abbe_number": 25, "onset_of_direct_absorption_at_1_per_μm_eV": 4.76, "onset_above_band_gap_eV": 0.22, "onset_of_direct_absorption_at_10_per_μm_eV": 4.96, "direct_absorption_at_589_nm_per_μm": 0, "efficiency_of_an_ideal_solar_cell_0.5_μm_thick_by_direct_absorption_percent": 0.0}, "structure": {"cell": {"a": 10.611, "b": 9.956, "c": 7.048, "beta": 120.48}, "sites": [["C", "8f", 0.0704, 0.0115, 0.2665], ["C", "8f", 0.0703, 0.2252, 0.7655], ["C", "8f", 0.1443, 0.1055, 0.7826], ["H", "8f", 0.1252, 0.3192, 0.7775], ["H", "8f", 0.2534, 0.1048, 0.8063], ["B", "4e", 0, 0.2185, 0.25], ["O", "8f", 0.1167, 0.1425, 0.2781], ["Br", "4e", 0, 0.4093, 0.25]], "relaxed_in": "r²SCAN+rVV10", "starting_structure": "a measured one from the Crystallography Open Database"}, "ground_state": {"method": "r²SCAN+rVV10", "program": "dft", "energy_above_hull_meV_per_atom": 245, "magnetic_order": "none"}, "notes_on_the_results": {"notes": ["Every transition is moved up by 0.75 eV, which makes the least direct gap 4.62 eV, as in HSE06. The band gap in HSE06 is 4.55 eV, and without phonons nothing is absorbed between the two.", "The transition across r²SCAN+rVV10's least direct gap, at Γ, is forbidden or nearly so: its Kane energy 2|p|²/m is under 0.01 eV. The first transition at that point whose mean Kane energy is 1 eV or more lies 0.70 eV higher.", "Some polarisation reaches 1 per μm at 4.72 eV, and at 5.16 eV all of them do, a spread of 0.44 eV. The first polarisation lies at 4° from a and the last perpendicular to the ab plane, 89° apart.", "Up to 12 eV, the mean ε₂, smoothed by 0.1 eV, has peaks of 5.2 at 5.9 eV, 1.2 at 7.2 eV, 1.2 at 8.5 eV and 3.6 at 11.1 eV.", "The remaining notes are on the crystal's structure and ground state.", "Its volume ends 5% smaller than in the measured structure from which it began. The calculation leaves out thermal and zero-point expansion."]}, "run_times": {"this_property": ["HSE06 single point with band energies (28 atoms, 18 k-points, bands at 6 k-points): 15 s on 16 vCPUs (AMD EPYC).", "r²SCAN+rVV10 single point with independent-particle optics (28 atoms, 60 k-points, 124 bands, k·p interpolation between the k-points): 23 s on 16 vCPUs (AMD EPYC).", "r²SCAN+rVV10 single point with independent-particle optics (28 atoms, 60 k-points, 1 k-point for the optics, 45 empty bands): 12 s on 16 vCPUs (AMD EPYC).", "Together these used 13 vCPU-minutes."]}}